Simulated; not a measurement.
{"formula": "WC", "space_group": "P-6m2", "property": "sound speeds, the Debye temperature, and rough estimates of the thermal conductivity", "method": {"name": "Christoffel's equation for sound, starting from the crystal as relaxed in AM05", "program": "VASP 6.6.1", "run_in": "AM05", "by_quantity": ["Debye temperature, longitudinal speed of sound, transverse speed of sound: AM05, from the elastic constants"], "in_general": "The elastic constants, from strained cells in the ground state's own method, give the speeds and the Debye temperature. Cahill's model gives the conductivity of a glass, and Slack's formula a rough one for the crystal, with no scattering calculated and the anharmonicity guessed from Poisson's ratio. In our test on 51 measured crystals, with r²SCAN's elastic constants, Slack's was typically off by a factor of 2.6, either way. The ground state's own program gives the stresses. Our own scripts fit the elastic constants to them, and apply the published formulas."}, "values": {"longitudinal_sound_speed_of_a_polycrystal_in_km/s": 7.16, "shear_sound_speed_of_a_polycrystal_in_km/s": 4.34, "Debye_mean_of_the_sound_speeds_in_km/s": 4.78, "highest_sound_speed_in_any_direction_in_km/s": 7.93, "lowest_sound_speed_in_any_direction_in_km/s": 3.94, "acoustic_impedance_of_a_polycrystal_in_MRayl": 113.8, "Debye_temperature_from_the_elastic_constants_in_K": 655, "least_lattice_thermal_conductivity_at_300_K_by_Cahill's_model_in_W/(m_K)": 1.45, "lattice_thermal_conductivity_at_300_K_by_Slack's_formula_in_W/(m_K)": null}, "structure": {"cell": {"a": 2.893, "c": 2.823}, "sites": [["W", "1a", 0, 0, 0], ["C", "1d", "1/3", "2/3", 0.5]], "relaxed_in": "AM05", "starting_structure": "a measured one from the Crystallography Open Database"}, "notes_on_the_results": {"notes": ["Sound, from the elastic constants by VASP's AM05: in a polycrystal 7.16 km/s lengthwise and 4.34 in shear, from a bulk modulus of 415 GPa, a shear modulus of 299 GPa and a density of 15.89 g/cm³. Its acoustic impedance is 113.8 MRayl.", "The three waves' speeds in km/s are 6.84, 4.53 and 3.94 along a; 7.93, 4.53 and 4.53 along c. Over all directions they range from 3.94 to 7.93.", "Debye temperature: 655 K, from a mean speed of 4.78 km/s, which is over the single crystal's directions and weights the slowest waves most.", "Cahill's model gives 1.45 W/(m K) at 300 K for the conductivity that its lattice would have as a glass, which is roughly the least that it could have.", "In AM05 it is a metal, whose electrons carry and scatter heat, so Slack's estimate is left out."]}, "run_times": {"this_calculation": ["The learned potential PET-OMat, finite-difference Hessian to precondition DFT's relaxation, 4 runs (2 atoms): 1 to 9 s each on 4 vCPUs, summing to 18 s.", "VASP, AM05 relaxation in a fixed cell for the elastic constants, 4 runs (2 atoms, 22,736 k-points): from 42 s (1 step) to 14 min (3 steps) on 16 vCPUs, summing to 24 min.", "Together these used 6.4 vCPU-hours."]}}